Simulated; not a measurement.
{"formula": "Pr3MoO7", "space_group": "P2_12_12_1", "property": "orbital make-up of the electronic states", "method": {"name": "r²SCAN+U (U = 2.7 eV on Mo), with Löwdin's projections of the states", "program": "our DFT code", "known_error": "In our tests on eleven compounds of Cr to Ni, VASP's U, which acts on other orbitals than our DFT code's, gave the d states 1 to 9 points more of the valence edge, in one made the lowest empty state another band's, and moved the d states' centre up by up to 0.4 eV and the anion's p down by up to 0.6 in the five where those were compared, while another choice of orbitals often changes a share by 10 to 60% of itself."}, "notes": ["Our DFT code projects the states on free atoms' orbitals, made orthogonal by Löwdin's method, and our own script averages over energy, so counts and shares are approximate.", "A shell's centre is the mean energy of the middle 80% of its filled states, over all its element's atoms, and its marks are the means around their 10% and 90% points. Its count includes its share of the bonds, so a formally empty shell has one too.", "What a shell has below the lowest energy that is counted, as in the 2s bands of N, O and F, is left out, so its count can be short.", "Energies are from the valence-band top, and states are counted down to −12 eV. A shell may have gaps between its marks, so its centre is a mean and needn't be a level. Weight in a distant band can pull a mark far out, and the centre too.", "The U lowers the filled states of the shell that it acts on and raises the empty ones, so these figures depend on its size.", "The shares of the highest filled and the lowest empty state are means over any states that are degenerate with them. Those within 0.3 eV can differ, since a flatter band nearby can outweigh that state.", "The rest of the states lies in shells that aren't named, such as most elements' outer s, or in no orbital, as between the atoms. Most metals' empty p shells aren't projected on, so their neighbours' counts and shares take in part of that weight.", "The d shell of Pr is wide enough to take in part of the neighbours' states, so its weight in the filled states can be too high.", "The remaining notes are on the crystal's structure and ground state.", "Pr is calculated as trivalent, with its 4f electrons held in the core, so their moment and levels are left out. Its PAW file is pslibrary's, regenerated with an added f projector that was set by agreement with VASP.", "Pr's filled 4f level can really lie above the anions' bands, and narrow the gap greatly.", "The gap in r²SCAN+U may be too narrow, but a U on Mo or W can also open a gap in a crystal that is really a metal.", "r²SCAN+U can choose the wrong magnetic order, or give one to a crystal that really has none.", "A U can give moments to a compound with one d electron that really has none, as it does the metal SrVO₃, and VO₂, whose ions really pair."], "caution": "The crystal's structure or ground state is in some doubt; see the notes after the results.", "values": {"filled_shells": {"Pr 5d": {"electrons_per_atom": 1.2, "centre_eV": -3.33, "lower_mark_eV": -5.1, "upper_mark_eV": -2.0}, "Mo 4d": {"electrons_per_atom": 3.5, "centre_eV": -4.62, "lower_mark_eV": -6.1, "upper_mark_eV": -0.6}, "O 2p": {"electrons_per_atom": 4.9, "centre_eV": -3.02, "lower_mark_eV": -5.2, "upper_mark_eV": -1.7}}, "shares_within_0.3_eV_of_the_valence_band_top_percent": {"Mo 4d": 48, "O 2p": 44, "Pr 5d": 5, "the rest": 3}, "shares_within_0.3_eV_of_the_conduction_band_bottom_percent": {"Mo 4d": 65, "O 2p": 27, "Pr 5d": 5, "the rest": 3}, "shares_of_the_highest_filled_state_percent": {"Mo 4d": 47, "O 2p": 45, "Pr 5d": 4, "the rest": 4}, "shares_of_the_lowest_empty_state_percent": {"Mo 4d": 67, "O 2p": 25, "Pr 5d": 5, "the rest": 3}}, "structure": {"cell": {"a": 7.682, "b": 7.649, "c": 10.978}, "sites": [["Pr", "4a", 0.0403, 0.0126, 0.2454], ["Pr", "4a", 0.1926, 0.2541, 0.5209], ["Pr", "4a", 0.2061, 0.2454, 0.9657], ["Mo", "4a", 0.0042, 0.5004, 0.7496], ["O", "4a", 0.0068, 0.7648, 0.3826], ["O", "4a", 0.038, 0.7488, 0.118], ["O", "4a", 0.082, 0.2556, 0.7438], ["O", "4a", 0.1252, 0.5544, 0.6088], ["O", "4a", 0.1759, 0.9642, 0.6284], ["O", "4a", 0.1877, 0.5344, 0.8721], ["O", "4a", 0.2086, 0.9604, 0.8719]], "relaxed_in": "r²SCAN+U (U = 2.7 eV on Mo)", "starting_structure": "a measured one from the Crystallography Open Database"}, "ground_state": {"method": "r²SCAN+U", "program": "our DFT code", "energy_above_hull_meV_per_atom": 0, "magnetic_order_without_4f_moments": "antiferromagnetic"}, "notes_on_the_results": {"notes": ["The remaining notes are on the crystal's structure and ground state.", "The electrons with a U may settle in several states, and this is the lowest that a search found in this cell."]}, "run_times": {"this_property": ["Our DFT code, r²SCAN+U single point with density of states (44 atoms, 48 k-points, 320-point k-mesh for the density of states, spin-polarised): 16 min on 16 vCPUs (AMD EPYC)."]}}